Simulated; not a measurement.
{"title": "Selective deposition: Ru(tmm)(CO)₃ [tricarbonyl(trimethylenemethane)ruthenium] on a layer of the inhibitor hexyne [3-hexyne] on bare Mo(110)", "layer": {"each_molecule_binds_by": "hexyne → C₆H₉* + ½ H₂", "molecules_in_the_full_cell": 5, "molecules_per_nm2": 3.3, "note": "The layer is taken as given here, whether or not it would form and last at a process's temperature."}, "notation": "A star marks what is bound to the surface, and an inhibitor's group is written as its formula in square brackets.", "series": [{"series": "Selective deposition: Ru(tmm)(CO)₃ [tricarbonyl(trimethylenemethane)ruthenium] on a layer of hexyne [3-hexyne] on each surface", "what_changes": "the surface"}, {"series": "Selective deposition: each precursor on a layer of hexyne [3-hexyne] on bare Mo(110)", "what_changes": "the precursor"}, {"series": "Selective deposition: Ru(tmm)(CO)₃ [tricarbonyl(trimethylenemethane)ruthenium] on a layer of each inhibitor on bare Mo(110)", "what_changes": "the inhibitor"}], "method": {"slab": "The slab was cut from the bulk crystal, with 4 atomic layers. The lowest 2 are held at the bulk's places. Its pattern was then repeated in a wider cell. Learned potentials proposed the layer's packing. For this record DFT relaxed all but the 44 held atoms of the slab's 163 (Mo₈₈C₃₀H₄₅), in a periodic cell of 12.96 by 13.34 Å at 117° (1.54 nm²) that is 30 Å high. Those atoms and that height are the full layer's.", "dft": "Plane-wave PAW DFT, with a cutoff of 540 eV (around which the plane waves fade out), a 2×2 mesh of k-points shifted from Γ by 0.5 and 0.5 of a step, Gaussian smearing of 0.2 eV and a dipole correction. Each gas is one molecule in a box, at the same cutoff. Structures were converged on r²SCAN+rVV10's own forces, to 0.05 eV/Å, or at worst 0.1, unless a doubt says otherwise, by our optimiser, in which a learned potential only chooses the next point. Each energy is then a single point with a search for lower electronic states, magnetic ones included. The values in optB88-vdW and rev-vdW-DF2 are such single points on r²SCAN+rVV10's structures, and not those methods' own minima or saddles.", "search": "The structures were proposed by the potential PET-MAD (PET-MAD-S 1.6, learned from r²SCAN without spin), with D3(BJ) added. For binding, the whole precursor was dropped on the layer from up to 32 starts, and the lowest were briefly annealed with the layer. A reaction's own start counts as bound too, unless the potential's way in to it has a hump that would hinder it. A lower start behind such a hump is noted, or listed as a reaction if it binds by over 1.8 eV. Each search's energies count from the lowest, in DFT, of a few forms of the layer alone, among them any lower one that it had itself made. These reactions were searched, unless a note says otherwise: the sort that is fastest on the clean face and up to two others, at the roomiest places that the layer leaves, and the likeliest of a few sorts of attack on the inhibitor. For each, the precursor was lowered into the layer from up to 32 starts, held with its bonds half made, and annealed. The lowest structures were climbed to saddles, or scanned along those bonds. Where the top was low, the precursor was also drawn back out by stages, to look for a higher point on its way in. DFT then converged the best path's top and its products, but didn't follow the path between them. A saddle has a negative curvature in DFT along the reacting bonds, and may have soft unstable motions besides. Where none was reached, the top is a structure that springs held, without the springs' energy, which can lie above or below the true saddle. Where the way in has a top too, the values are for the one whose free energy at 500 K is estimated to be higher, and each rate takes whichever is higher by its own method and temperature. A second learned potential also annealed some of the best structures, and its structure is used where DFT found that clearly lower. A lower pose or path, or another reaction altogether, may exist.", "warnings": "The optimiser's points go through the program's interface for dynamics, which can warn of a trajectory's energy whenever the search jumps to an unrelated structure. A real change of electronic state at a given structure shows against its single point, and is then listed as a doubt.", "states": "All of these are r²SCAN+rVV10's, unless a key names another method. An atom's number is its place in the cell, and a bonded neighbour is any atom within about 1.3 times the sum of the covalent radii, which at a saddle can be a mere contact. Energies count from the surface before the step, with any arriving gas far away. The dipole is the whole cell's, and is positive where its positive end is on top. The room above a site is the mean distance to the inhibitors' nearest heavy atom from points 1.5, 3 and 4.5 Å above it, each counted up to 6 Å. Positions are those of the precursor and the atoms that hold it, with the vacuum along +z.", "rates": "Rates are by transition-state theory, from each named method's energies on r²SCAN+rVV10's structures, with a value for each temperature. The spread is the range of the methods' logarithms. rev-vdW-DF2 and optB88-vdW are close kin, so their agreement shows little. Gases are ideal, with their translation, rigid rotation, symmetry number and spin. Estimated vibrations come from a rule of ours, which turns a gas's rigid motions into soft vibrations and is fitted to calculated ones, so their prefactors are only typical ones. On 919 calculated states, most of them outside that fit, it misses the free energy's thermal part by 12% on average (about 13-fold in a rate at 280 °C), and by far more with bulky ligands, so it's shifted to match a like calculated state where there is one. For a bulky precursor that is bonded or reacting on an insulator's layer, that shift instead comes from fits of ours to how tightly its structure is held, made on about 4,000 calculated states. With each face left out in turn, they miss those states' thermal part by 5% on average (about threefold in a rate at 250 °C). They're less sure in the most crowded states, and at a top that is no saddle. On a conductor's layer the same fits are used, and are less sure, since they were made on insulators. They're corrected there by half of their mean miss on the clean face, for that precursor or else for others. Every site is taken to cover 0.2 nm², to match the calculated one, to ignore its neighbours and to trap each molecule that strikes it while it's empty. Desorption follows from that by detailed balance. “At once” marks a constant over kT/h, about 10¹³ s⁻¹, where this theory fails and no spread is given. A reaction's rate is how fast an unreacted site is converted for good, if that were its only reaction. A product can fall back until its by-product leaves, or until a further step uses it up, which is assumed to take a second. Only the time that a site spends unreacted is counted, so a rate can exceed that step's. An H atom that splits off an arriving molecule on a metal is assumed not to return. The rate includes the wait for a molecule, so it can't exceed the collisions, and methods that all reach that limit may still differ on the barrier. Tunnelling, other conformers and a weakly bound molecule's free gliding are left out, so the spread isn't the whole error. These are single steps on an ideal face, and not rates of growth."}, "known_errors": ["This method's transition states missed our check against measurements: r²SCAN+rVV10 put 18 of 19, mostly of small molecules on silicon and metals, lower against the gas than experiments do, and was off by 0.38 eV on average (76% of their mean size, or 3.7 decades in a rate at 250 °C), and rev-vdW-DF2 by 0.30 eV (59%). A second check judged r²SCAN+rVV10's mean errors by pass marks that we fixed beforehand. Its measurements are mostly of small molecules, and its desorptions mostly of weakly bound ones, near 200 K. The 55 free-energy barriers to desorption from metals were 22% off, mostly too high, which passes, but is no better than guessing one value for all (rev-vdW-DF2 was 30% off, mostly too low, and misses). Without Au and Ag r²SCAN+rVV10's error is 32%, which would miss. The 31 on bare oxides and graphite were 18% off, which passes (rev-vdW-DF2 was 29% off, and misses). The 20 prefactors of desorption were 1.5 decades off, mostly too high, which only just passes, but is no better than guessing one value for all. The 16 free-energy barriers to a first reaction on metals were 26% off, mostly too low, which misses (rev-vdW-DF2 was 26% off, mostly too low, and misses). The 14 free-energy barriers to a layer's decomposition on metals were 51% off, mostly too high, which misses, and is no better than guessing one value for all (rev-vdW-DF2 was 50% off, and misses). The worst was four times too high, in a perfect layer that left its fragments no free site, and 3 more layers gave no value. The 10 chances that a precursor reacts at a collision were 4.2 decades off, too high in 8, which misses, and is no better than guessing one value for all (rev-vdW-DF2 was 4.0 decades off, too high in 8, and misses). About half of those references are our estimates from the dose that saturates a face, whereas the calculation is for its best site. The 12 chances that H₂ or CH₄ reacts at a collision with a metal were 1.6 decades off, too high in 12, which passes (rev-vdW-DF2 was 1.0 decades off, too high in 10, and passes). The 43 full layers' densities were 27% off, which misses. On metals the outcome was right for 42 of 43 molecules that react on heating, and 18 of 27 that leave whole, which misses. Another 5 of its slowest cases hadn't ended. No rate was checked for a precursor of Mo, Ru or Hf, on a native oxide, or for any precursor on a layer.", "The layer is one packing in a small periodic cell, on an ideal slab, and a missing molecule repeats in every cell. A real layer has a range of gaps, and boundaries and dirt, and can spread aside to make room. A co-reactant can also change it, as by hydrolysing a silane's remaining ligands. So these numbers don't say whether a real film grows. No barrier in a layer has been checked against a measurement.", "Forty cases on layers were searched again, from another seed and with twice the effort. In r²SCAN+rVV10, 76 bound states moved by 0.06 eV on average (5% of the binding), and three were lower by 0.2 to 0.9 eV. 126 reactions' tops moved by 0.15 eV (13% of their mean distance from the gas's level): 12 were lower by 0.2 to 1.3 eV, and 14 higher by 0.2 to 1.0. So the fastest rate at 250 °C moved over a hundredfold on 17 of 75 faces. Both searches share their potentials and their rules for sites, and can miss the same path.", "Outside the rates, energies are electronic ones, extrapolated to no smearing, with no zero-point, thermal or entropy terms and no spin–orbit coupling. They hold for this slab and coverage, and the slab's size wasn't varied for this case.", "These are calculated steps on ideal slabs, and no forecast of whether or where a film grows, even where the methods agree. A rule that we built on such steps called 22 of 50 published cases of selective deposition rightly (44%), where always saying “no selectivity” gets 25."], "on_the_full_layer": {"the_layer_alone": {"room_above_the_roomiest_site_Å": 2.3, "work_function_eV": 3.39, "dipole_e_Å": 1.23}, "binding": {"value": {"quantity": "adsorption energy of the whole precursor, which is negative where it binds", "eV": {"r²SCAN+rVV10": -0.5, "optB88-vdW": -0.62, "rev-vdW-DF2": -0.43}, "agreement": "The slab's 3 methods with dispersion agree on the sign, and span 0.19 eV, or 38% of r²SCAN+rVV10's value."}, "held_by": "no bond or hydrogen bond, going by distances", "shortest_distances_Å": {"its C to an inhibitor's H": 2.73}, "height_of_its_Ru_above_the_undisturbed_layer's_highest_heavy_atom_Å": 3.2, "bader_charge_of_the_bound_molecule_e": -0.01}, "reactions": [{"sort": "scission of its Ru–CO bond", "equation": "Ru(tmm)(CO)₃ → Ru(tmm)(CO)₂* + CO*"}, {"sort": "scission of one of its C–H bonds", "equation": "Ru(tmm)(CO)₃ → C₇H₅O₃Ru* + H*, by C–H scission", "outcome": "DFT converged a saddle, which in the learned potential leads from the whole precursor to the products. On the way in between the inhibitors, the potential found no hump that lay above both its own top of the reaction and a level 1.1 eV under the gas.", "values": [{"quantity": "energy of the saddle, from the layer and the gas apart", "eV": {"r²SCAN+rVV10": 1.87, "optB88-vdW": 2.09, "rev-vdW-DF2": 2.11}, "agreement": "The slab's 3 methods with dispersion agree on the sign, and span 0.24 eV, or 13% of r²SCAN+rVV10's value."}, {"quantity": "barrier, from the bound precursor to the saddle", "eV": {"r²SCAN+rVV10": 2.37, "optB88-vdW": 2.71, "rev-vdW-DF2": 2.53}, "agreement": "The slab's 3 methods with dispersion span 0.34 eV, or 14% of r²SCAN+rVV10's value."}, {"quantity": "that top less the same reaction's on the clean face, each from its own reactants apart, in its own cell and at its own best site, which needn't be the same one", "eV": {"r²SCAN+rVV10": 7.05, "optB88-vdW": 6.38, "rev-vdW-DF2": 6.71}, "agreement": "The slab's 3 methods with dispersion agree on the sign, and span 0.67 eV, or 10% of r²SCAN+rVV10's value."}, {"quantity": "reaction energy with all the products on the surface, from the layer and the gas apart", "eV": {"r²SCAN+rVV10": 0.4, "optB88-vdW": 0.69, "rev-vdW-DF2": 0.74}, "agreement": "The slab's 3 methods with dispersion agree on the sign, and span 0.34 eV, or 85% of r²SCAN+rVV10's value."}], "states": [{"state": "the reaction's top", "energy_eV": 1.87, "lengths_Å": {"C168–H174": 1.54, "H174–Mo85": 1.78, "C168–Mo85": 2.28}, "height_of_its_Ru_above_the_undisturbed_layer's_highest_heavy_atom_Å": 0.7, "bonded_neighbours_Å": {"Mo85": "H174 1.78, H173 2.09, C168 2.28, 10 Mo at 2.63 to 3.22", "C168": "H173 1.24, C166 1.48, Mo86 2.25, Mo88 2.26, Mo85 2.28", "H174": "Mo85 1.78"}, "bader_charges_e": {"Mo85": 0.17, "C168": -0.63, "H174": -0.13}, "work_function_eV": 3.7, "dipole_e_Å": 0.97}, {"state": "the products on the surface", "energy_eV": 0.4, "lengths_Å": {"C168–H174": 3.25, "H174–Mo85": 1.85, "C168–Mo85": 2.33}, "height_of_its_Ru_above_the_undisturbed_layer's_highest_heavy_atom_Å": 0.7, "bonded_neighbours_Å": {"Mo85": "H173 1.85, H174 1.85, C168 2.33, 10 Mo at 2.63 to 3.20", "C168": "H173 1.17, C166 1.45, Mo86 2.20, Mo88 2.25, Mo85 2.33", "H174": "Mo85 1.85, Mo74 1.98, Mo80 2.05"}, "bader_charges_e": {"Mo85": 0.32, "C168": -0.66, "H174": -0.46}, "work_function_eV": 3.79, "dipole_e_Å": 0.89}]}], "not_searched": ["No attack on the inhibitor was searched, since none of the usual sorts suits it and this precursor."], "rates": {"celsius": [150, 250, 350], "gas_pressure_Pa": 10, "log10_collisions_with_a_site_per_second": [4.2, 4.2, 4.1], "the_whole_molecule": {"vibrations": "estimated", "entropy_of_adsorption_J_per_mol_K_at_250_C_and_1_bar": -184, "desorption": {"log10_rate_constant_per_second": {"r²SCAN+rVV10": [12.9, "at once", "at once"], "rev-vdW-DF2": ["at once", "at once", "at once"], "optB88-vdW": [11.5, 12.7, "at once"]}}, "log10_share_of_sites_taken_if_it_did_not_react": {"r²SCAN+rVV10": [-8.6, -9.6, -10.2], "rev-vdW-DF2": [-9.6, -10.4, -10.9], "optB88-vdW": [-7.3, -8.5, -9.3], "spread": [2.3, 1.9, 1.6]}}, "reactions": [{"equation": "Ru(tmm)(CO)₃ → Ru(tmm)(CO)₂* + CO*"}, {"equation": "Ru(tmm)(CO)₃ → C₇H₅O₃Ru* + H*, by C–H scission", "note": "By r²SCAN+rVV10 at 350 °C its H could return within a second, so its rate holds only if that H is carried off.", "vibrations": "estimated", "over_its_transition_state_from_the_bound_molecule": {"log10_prefactor_per_second_at_250_C": 10.4, "log10_rate_constant_per_second": {"r²SCAN+rVV10": [-14.0, -9.4, -6.2], "rev-vdW-DF2": [-16.0, -10.9, -7.5], "optB88-vdW": [-18.1, -12.7, -9.0], "spread": [4.1, 3.3, 2.8]}}, "log10_rate_per_site_per_second_if_it_were_the_only_reaction": {"r²SCAN+rVV10": [-22.7, -19.0, -16.4], "rev-vdW-DF2": [-25.5, -21.3, -18.4], "optB88-vdW": [-25.4, -21.2, -18.3], "spread": [2.8, 2.3, 2.0]}}]}}, "on_the_layer_with_one_molecule_missing": {"the_layer_alone": {"room_above_the_roomiest_site_Å": 2.9, "work_function_eV": 3.51, "dipole_e_Å": 1.14}, "binding": {"value": {"quantity": "adsorption energy of the whole precursor, which is negative where it binds", "eV": {"r²SCAN+rVV10": -1.75, "optB88-vdW": -1.24, "rev-vdW-DF2": -1.26}, "agreement": "The slab's 3 methods with dispersion agree on the sign, and span 0.51 eV, or 29% of r²SCAN+rVV10's value."}, "held_by": "bonding of its C to the face's Mo, bonding of its O to the face's Mo and bonding of its Ru to the face's Mo", "shortest_distances_Å": {"its C to the face's Mo": 2.06, "its O to the face's Mo": 1.99}, "height_of_its_Ru_above_the_undisturbed_layer's_highest_heavy_atom_Å": -1.0, "bader_charge_of_the_bound_molecule_e": -2.14}, "reactions": [{"sort": "scission of its Ru–CO bond", "equation": "Ru(tmm)(CO)₃ → Ru(tmm)(CO)₂* + CO*", "outcome": "Its products didn't keep their bonds as DFT relaxed them."}, {"sort": "scission of one of its C–H bonds", "equation": "Ru(tmm)(CO)₃ → C₇H₅O₃Ru* + H*, by C–H scission"}], "not_searched": ["No attack on the inhibitor was searched, since none of the usual sorts suits it and this precursor."], "rates": {"celsius": [150, 250, 350], "gas_pressure_Pa": 10, "log10_collisions_with_a_site_per_second": [4.2, 4.2, 4.1], "the_whole_molecule": {"vibrations": "estimated", "entropy_of_adsorption_J_per_mol_K_at_250_C_and_1_bar": -253, "desorption": {"log10_prefactor_per_second_at_250_C": 21.2, "arrhenius_activation_energy_eV_at_250_C": {"r²SCAN+rVV10": 1.73, "rev-vdW-DF2": 1.25, "optB88-vdW": 1.22}, "log10_rate_constant_per_second": {"r²SCAN+rVV10": [0.5, 4.5, 7.1], "rev-vdW-DF2": [6.3, 9.2, 11.1], "optB88-vdW": [6.6, 9.4, 11.3], "spread": [6.1, 4.9, 4.2]}}, "log10_share_of_sites_taken_if_it_did_not_react": {"r²SCAN+rVV10": [0.0, -0.5, -3.0], "rev-vdW-DF2": [-2.1, -5.0, -6.9], "optB88-vdW": [-2.4, -5.2, -7.1], "spread": [2.4, 4.7, 4.1]}}, "reactions": [{"equation": "Ru(tmm)(CO)₃ → C₇H₅O₃Ru* + H*, by C–H scission"}]}}, "run_times": ["annealing of the layer with the learned potential PET-MAD and D3(BJ), 2 runs (148 to 163 atoms): 433 to 744 s each on 16 vCPUs (AMD EPYC).", "search for the precursor's poses on the layer with the learned potential PET-MAD and D3(BJ), 2 runs (165 to 180 atoms): 641 to 669 s each on 16 vCPUs (AMD EPYC).", "search for the precursor's reaction in the layer with the learned potential PET-MAD and D3(BJ), 4 runs (165 to 180 atoms): 2,200 to 3,336 s each on 16 vCPUs (AMD EPYC, Intel Xeon).", "r²SCAN+rVV10 relaxation of a molecule in the DFT code, with the learned potential PET-MAD choosing the steps (17 atoms): 42 s on 8 vCPUs (AMD EPYC).", "r²SCAN+rVV10 single point of a molecule in the DFT code, with a search for lower electronic states (17 atoms): 45 s on 8 vCPUs (AMD EPYC).", "r²SCAN+rVV10 relaxation, with the learned potential PET-MAD choosing the steps, 20 runs (148 to 180 atoms): 95 to 5,555 s each on 16 vCPUs (AMD EPYC, Intel Xeon).", "anneals by molecular dynamics, and relaxations with a learned potential, and not DFT, 9 runs (165 to 180 atoms): 63 to 258 s each on one shared H100.", "r²SCAN+rVV10 single point, with a search for lower electronic states, 11 runs (148 to 180 atoms): 1,044 to 4,620 s each on 16 vCPUs (AMD EPYC, Intel Xeon).", "r²SCAN+rVV10 search for a saddle in the DFT code, with the learned potential PET-MAD choosing the steps, 5 runs (165 to 180 atoms): 843 to 6,188 s each on 16 vCPUs (AMD EPYC, Intel Xeon).", "rev-vdW-DF2 single point, with a search for lower electronic states, 10 runs (148 to 180 atoms): 557 to 3,542 s each on 16 vCPUs (AMD EPYC, Intel Xeon).", "optB88-vdW single point, with a search for lower electronic states, 10 runs (148 to 180 atoms): 710 to 2,754 s each on 16 vCPUs (AMD EPYC, Intel Xeon).", "rev-vdW-DF2 single point of a molecule in the DFT code, with a search for lower electronic states (17 atoms): 36 s on 8 vCPUs (AMD EPYC).", "optB88-vdW single point of a molecule in the DFT code, with a search for lower electronic states (17 atoms): 38 s on 8 vCPUs (AMD EPYC)."]}